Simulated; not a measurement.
{"formula": "SnSi2Se6", "space_group": "C2/c", "property": "band gap", "method": {"name": "HSE06, without phonons or spin–orbit coupling, but for the values that name the coupling", "program": "dft", "known_error": "In our tests on 150 semiconductors to which it gave 1 to 4 eV, HSE06 missed the measured gap by 0.3 eV on average, and was up to about 1 eV too narrow in ionic ones."}, "notes": ["HSE06's band edges were sought on its k-mesh, at points where the ground state's bands lie at or near their edges, and where its own levels pointed to a narrower gap. So a place that symmetry doesn't fix is usually taken from those bands, and is only rough.", "The change that spin–orbit coupling makes to the gap is from HSE06 made self-consistent with it.", "Coordinates of k are in the reciprocal axes of the conventional cell."], "values": {"band_gap_eV": 2.04, "gap_type": "indirect", "valence_top_at": "near k = (0.67, 0, −0.33)", "conduction_bottom_at": "Γ", "least_direct_gap_eV": 2.15, "least_direct_gap_at": "Γ", "band_gap_with_spin_orbit_eV": 2.03, "least_direct_gap_with_spin_orbit_eV": 2.06}, "structure": {"cell": {"a": 13.314, "b": 13.393, "c": 6.089, "beta": 115.99}, "sites": [["Sn", "4e", 0, 0.2009, 0.25], ["Si", "8f", 0.2087, 0.4206, 0.3188], ["Se", "8f", 0.1092, 0.0817, 0.6097], ["Se", "8f", 0.1299, 0.2811, 0.094], ["Se", "8f", 0.1471, 0.4304, 0.6126]], "relaxed_in": "r²SCAN+rVV10", "starting_structure": "a calculated one from the Alexandria database"}, "ground_state": {"method": "r²SCAN+rVV10", "program": "dft", "energy_above_hull_meV_per_atom": 62, "band_gap_eV": 1.5, "band_gap_with_spin_orbit_eV": 1.49, "magnetic_order": "none"}, "run_times": {"this_property": ["HSE06 single point with band energies (18 atoms, 36 k-points, bands at 8 k-points): 31 s on 32 vCPUs (AMD EPYC).", "HSE06 single point with band energies (18 atoms, 12 k-points, bands at 1 k-point): 15 s on 16 vCPUs (AMD EPYC).", "HSE06+SOC single point with band energies (18 atoms, 12 k-points, bands at 1 k-point): 2.1 min on 32 vCPUs (Intel Xeon).", "Together these used 87 vCPU-minutes."]}}